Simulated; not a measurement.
{"formula": "Cs2PaNpSe4", "space_group": "P2/m", "property": "orbital make-up of the electronic states", "method": {"name": "r²SCAN+rVV10, with Löwdin's projections of the states", "program": "our DFT code", "known_error": "In our tests on 61 crystals, our DFT code and VASP agreed within 0.05 eV on a centre and 1 point on a share nine times in ten, but another choice of orbitals often changes a share by 10 to 60% of itself, and typically moves a centre by 0.1 eV, or by 0.3 for an early metal's d and 0.7 for a metal's p."}, "notes": ["Our DFT code projects the states on free atoms' orbitals, made orthogonal by Löwdin's method, and our own script averages over energy, so counts and shares are approximate.", "A shell's centre is the mean energy of the middle 80% of its filled states, over all its element's atoms, and its marks are the means around their 10% and 90% points. Its count includes its share of the bonds, so a formally empty shell has one too.", "Energies are from the Fermi level, and states are counted down to −12 eV, or −17 for Cs 5p, Pa 6d, Np 6d and Se 4p. A shell may have gaps between its marks, so its centre is a mean and needn't be a level. Weight in a distant band can pull a mark far out, and the centre too.", "In reality the 5f states of Pa and Np are much changed by spin–orbit coupling and by correlation, which are left out, so their figures are only a rough guide.", "Densities of states are of both spins, and are converged to about 5%, except beside narrow peaks and in dips. Those at the Fermi level are averaged over about 0.1 eV, so beside a steep edge they take in its tail.", "The empty d shell of Cs isn't projected on, though those of Ca, Sr and Ba are. So the other atoms' figures take in part of that weight, and can read up to about a fifth higher than they would beside one of those three.", "The rest of the states lies in shells that aren't named, such as most elements' outer s, or in no orbital, as between the atoms. Most metals' empty p shells aren't projected on, so their neighbours' counts and shares take in part of that weight.", "The d shells of Pa and Np are wide enough to take in part of the neighbours' states, so their weight in the filled states and at the Fermi level can be too high.", "These states are calculated without spin–orbit coupling, which would split Cs 5p and Se 4p.", "The remaining notes are on the crystal's structure and ground state.", "Few compounds of Pa have been made, so a missing competing phase is likelier than usual.", "A partly filled 5f shell has several states in r²SCAN, and a calculation can end in one that is up to 0.1 eV per atom above the lowest, with another gap and another ranking of the magnetic orders.", "The ground state's moments on protactinium and neptunium are the spins alone, without the orbital moments that spin–orbit coupling brings. The real moments on protactinium and neptunium, and their order, may be quite different, or they may vanish.", "r²SCAN puts the filled 5f levels of protactinium and neptunium too high and the empty ones too low, which can close a gap.", "r²SCAN+rVV10 can give a metal moments that are too large, or that the real one lacks, and can choose the wrong order."], "caution": "The crystal's structure or ground state is in some doubt; see the notes after the results.", "structure": {"cell": {"a": 7.409, "b": 4.227, "c": 8.755, "beta": 105.91}, "sites": [["Cs", "1a", 0, 0, 0], ["Cs", "1e", 0.5, 0.5, 0], ["Pa", "1f", 0, 0.5, 0.5], ["Np", "1g", 0.5, 0, 0.5], ["Se", "2m", 0.2282, 0, 0.6927], ["Se", "2n", 0.2631, 0.5, 0.3072]], "relaxed_in": "r²SCAN+rVV10", "starting_structure": "a calculated one from the Alexandria database"}, "values": {"filled_shells": {"Cs 5p": {"electrons_per_atom": 6.0, "centre_eV": -10.35, "lower_mark_eV": -10.8, "upper_mark_eV": -10.1}, "Pa 6d": {"electrons_per_atom": 2.4, "centre_eV": null, "lower_mark_eV": null, "upper_mark_eV": -1.1}, "Pa 5f": {"electrons_per_atom": 1.8, "centre_eV": -1.04, "lower_mark_eV": -3.5, "upper_mark_eV": -0.1}, "Np 6d": {"electrons_per_atom": 2.0, "centre_eV": null, "lower_mark_eV": null, "upper_mark_eV": -1.2}, "Np 5f": {"electrons_per_atom": 4.2, "centre_eV": -1.36, "lower_mark_eV": -2.5, "upper_mark_eV": -1.2}, "Se 4p": {"electrons_per_atom": 4.7, "centre_eV": -3.71, "lower_mark_eV": -4.8, "upper_mark_eV": -2.9}}, "states_at_the_fermi_level_per_eV_per_atom": 0.34, "mean_states_per_eV_per_atom_in_ranges_from_the_fermi_level": {"−1.5 to 0 eV": 0.5, "−0.3 to 0 eV": 0.53, "0 to 0.3 eV": 0.35, "0 to 1.5 eV": 1.38}, "shares_at_the_fermi_level_percent": {"Pa 5f": 48, "Np 6d": 16, "Pa 6d": 15, "Np 5f": 8, "Se 4p": 5, "the rest": 9}, "states_at_the_fermi_level_per_eV_per_atom_of_its_element": {"Pa 6d": 0.4, "Pa 5f": 1.29, "Np 6d": 0.42, "Np 5f": 0.21, "Se 4p": 0.037}}, "ground_state": {"method": "r²SCAN+rVV10", "program": "our DFT code", "energy_above_hull_meV_per_atom": 9, "magnetic_order": "antiferromagnetic", "kind_of_order_is_decided_in_this_method": false}, "notes_on_the_results": {"notes": ["Part of Pa 6d lies far down, among the s bands, which pull its lower mark down to −13.1 eV, and can pull its centre too, which comes out at −4.72 eV, so neither is given as a value.", "Part of Np 6d lies far down, among the s bands, which pull its lower mark down to −13.2 eV, and can pull its centre too, which comes out at −4.64 eV, so neither is given as a value.", "Within 1.5 eV of the Fermi level the density of states, per eV and atom and averaged over about 0.1 eV, is highest (2.33) at +1.45 eV. Unaveraged, it is under 0.002, as in a gap or a very light band, from about −0.97 to −0.42 eV.", "The remaining notes are on the crystal's structure and ground state.", "The magnetic order is undecided, since the lowest states are too close to rank with confidence.", "Spin–orbit coupling takes the ground state's density of states at the Fermi level from 0.34 to 0.45 per eV per atom."]}, "run_times": {"this_property": ["Our DFT code, r²SCAN+rVV10 single point with density of states (16 atoms, 135 k-points, 576-point k-mesh for the density of states, spin-polarised): 12 min on 16 vCPUs (Intel Xeon)."]}}